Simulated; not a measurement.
{"formula": "Rb2CoI4", "space_group": "P2_1/m", "property": "orbital make-up of the electronic states", "method": {"name": "r²SCAN+U+rVV10 (U = 2.3 eV on Co), with Löwdin's projections of the states", "program": "our DFT code", "known_error": "In our tests on eleven compounds of Cr to Ni, VASP's U, which acts on other orbitals than our DFT code's, gave the d states 1 to 9 points more of the valence edge, in one made the lowest empty state another band's, and moved the d states' centre up by up to 0.4 eV and the anion's p down by up to 0.6 in the five where those were compared, while another choice of orbitals often changes a share by 10 to 60% of itself."}, "notes": ["Our DFT code projects the states on free atoms' orbitals, made orthogonal by Löwdin's method, and our own script averages over energy, so counts and shares are approximate.", "A shell's centre is the mean energy of the middle 80% of its filled states, over all its element's atoms, and its marks are the means around their 10% and 90% points. Its count includes its share of the bonds, so a formally empty shell has one too.", "Energies are from the valence-band top, and states are counted down to −12 eV, or −17 for Rb 4p and I 5p. A shell may have gaps between its marks, so its centre is a mean and needn't be a level. Weight in a distant band can pull a mark far out, and the centre too.", "The U lowers the filled states of the shell that it acts on and raises the empty ones, so these figures depend on its size.", "The shares of the highest filled and the lowest empty state are means over any states that are degenerate with them. Those within 0.3 eV can differ, since a flatter band nearby can outweigh that state.", "The rest of the states lies in shells that aren't named, such as most elements' outer s, or in no orbital, as between the atoms. Most metals' empty p shells aren't projected on, so their neighbours' counts and shares take in part of that weight.", "These states are calculated without spin–orbit coupling, which would split I 5p and Rb 4p.", "The remaining notes are on the crystal's structure and ground state.", "In our tests on five chlorides and bromides, the gap in r²SCAN with a U was up to 1.5 eV too narrow.", "With spin–orbit coupling a gap in r²SCAN+U+rVV10 is usually too narrow, so it needn't be nearer the real one than the gap without.", "r²SCAN+U+rVV10 can choose the wrong magnetic order, or give one to a crystal that really has none."], "caution": "The crystal's structure or ground state is in some doubt; see the notes after the results.", "values": {"filled_shells": {"Rb 4p": {"electrons_per_atom": 6.0, "centre_eV": -9.97, "lower_mark_eV": -10.1, "upper_mark_eV": -9.8}, "Co 3d": {"electrons_per_atom": 7.4, "centre_eV": -3.51, "lower_mark_eV": -4.8, "upper_mark_eV": -1.0}, "I 5p": {"electrons_per_atom": 5.6, "centre_eV": -1.18, "lower_mark_eV": -2.7, "upper_mark_eV": -0.3}}, "shares_within_0.3_eV_of_the_valence_band_top_percent": {"I 5p": 91, "Co 3d": 8, "the rest": 2}, "shares_within_0.3_eV_of_the_conduction_band_bottom_percent": {"Co 3d": 82, "I 5p": 12, "the rest": 6}, "shares_of_the_highest_filled_state_percent": {"I 5p": 92, "Co 3d": 7, "the rest": 1}, "shares_of_the_lowest_empty_state_percent": {"Co 3d": 83, "I 5p": 9, "the rest": 8}}, "structure": {"cell": {"a": 7.582, "b": 8.03, "c": 10.288, "beta": 109.76}, "sites": [["Rb", "2e", 0.1972, 0.25, 0.0377], ["Rb", "2e", 0.2972, 0.25, 0.5866], ["Co", "2e", 0.8014, 0.25, 0.2146], ["I", "2e", 0.5804, 0.25, 0.3607], ["I", "2e", 0.631, 0.25, 0.9459], ["I", "4f", 0.0242, 0.5056, 0.2792]], "relaxed_in": "r²SCAN+U+rVV10 (U = 2.3 eV on Co)", "starting_structure": "a measured one from the Crystallography Open Database"}, "ground_state": {"method": "r²SCAN+U+rVV10", "program": "our DFT code", "energy_above_hull_meV_per_atom": 0, "magnetic_order": "antiferromagnetic"}, "notes_on_the_results": {"notes": ["The highest energy at which Rb 4p holds most of the states is −9.79 eV, and the next band begins 4.95 eV above that.", "The remaining notes are on the crystal's structure and ground state.", "The electrons with a U may settle in several states, and this is the lowest that a search found in this cell.", "The ground state's band edges weren't searched for again with spin–orbit coupling, so its gap with that may be too wide."]}, "run_times": {"this_property": ["Our DFT code, r²SCAN+U+rVV10 single point with density of states (28 atoms, 3×3×3 k-mesh, 6×6×6 k-mesh for the density of states, spin-polarised): 7.6 min on 16 vCPUs (AMD EPYC)."]}}